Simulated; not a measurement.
{"formula": "NaYGe2O6", "space_group": "C2/c", "property": "refractive index and optical absorption", "method": {"name": "r²SCAN by independent particles, moved to HSE06's gap, without excitons, local fields, phonons or spin–orbit coupling", "program": "dft", "known_error": "In our tests on 54 crystals with direct gaps over 1.2 eV, it missed the refractive index measured below the gap by 3% on average, while Abbe numbers were about a quarter too high, and absorption near the edge was often only half the measured."}, "notes": ["The remaining notes are on the crystal's structure and ground state.", "The gap in r²SCAN is typically 20 to 30% too narrow, by our tests."], "values": {"refractive_index_at_long_wavelengths": 1.71, "electronic_permittivity": 2.94, "refractive_index_at_589_nm": 1.73, "refractive_index_at_589_nm_by_polarisation": {"at 4° from c": 1.72, "along b": 1.73, "nearly perpendicular to the bc plane": 1.75}, "birefringence_at_long_wavelengths": 0.023, "birefringence_at_589_nm": 0.024, "abbe_number": 50, "onset_of_direct_absorption_at_1_per_μm_eV": 5.71, "onset_above_band_gap_eV": 0.28, "onset_of_direct_absorption_at_10_per_μm_eV": 6.39, "direct_absorption_at_589_nm_per_μm": 0, "efficiency_of_an_ideal_solar_cell_0.5_μm_thick_by_direct_absorption_percent": 0.0}, "structure": {"cell": {"a": 10.49, "b": 9.588, "c": 5.669, "beta": 107.2}, "sites": [["Na", "4e", 0, 0.1898, 0.25], ["Y", "4e", 0, 0.608, 0.25], ["Ge", "8f", 0.2086, 0.0871, 0.742], ["O", "8f", 0.1176, 0.4202, 0.1511], ["O", "8f", 0.1385, 0.2484, 0.6628], ["O", "8f", 0.1422, 0.0165, 0.972]], "relaxed_in": "r²SCAN", "starting_structure": "a calculated one from the Alexandria database"}, "ground_state": {"method": "r²SCAN", "program": "dft", "energy_above_hull_meV_per_atom": 12, "magnetic_order": "none"}, "notes_on_the_results": {"notes": ["Every transition is moved up by 1.14 eV, which makes the least direct gap 5.49 eV, as in HSE06. The band gap in HSE06 is 5.43 eV, and without phonons nothing is absorbed between the two.", "The transition across r²SCAN's least direct gap, at Γ, is weak: its Kane energy 2|p|²/m is 0.80 eV, as a mean over polarisations. The first transition at that point whose mean Kane energy is 1 eV or more lies 0.28 eV higher.", "Some polarisation reaches 1 per μm at 5.53 eV, and at 5.86 eV all of them do, a spread of 0.34 eV. The first polarisation lies at 19° from c and the last at 32° from a, 86° apart.", "Up to 12 eV, the mean ε₂, smoothed by 0.1 eV, has peaks of 3.2 at 9.1 eV and 3.5 at 11.5 eV.", "The onsets share the error of HSE06's gap. In our tests on crystals other than halides to which it gave 4 to 6 eV, HSE06 missed 14 measured band gaps by 0.4 eV on average, nearly always too narrow, and 28 edges of absorption by as much, either way."]}, "run_times": {"this_property": ["HSE06 single point with band energies (20 atoms, 24 k-points, bands at 3 k-points): 22 s on 16 vCPUs (AMD EPYC).", "r²SCAN single point with independent-particle optics (20 atoms, 60 k-points, 30-point k-mesh for the optics, 154 bands, k·p interpolation between the k-points): 52 s on 4 vCPUs (AMD EPYC).", "r²SCAN single point with independent-particle optics (20 atoms, 60 k-points, 1 k-point for the optics, 45 empty bands): 18 s on 4 vCPUs (AMD EPYC).", "Together these used 11 vCPU-minutes."]}}